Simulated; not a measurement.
{"title": "In dissolved in ScAl", "series": ["Guests in ScAl, on the Al site", "Guests in ScAl, on the Sc site", "In in intermetallic compounds, on a host atom's site"], "method": "Plane-wave PAW DFT in our DFT code, in a neutral periodic cell of the ideal crystal, of fixed size, at 0 K, with no zero-point energy or spin–orbit coupling. The learned potential PET-OMat-S 1.0 proposed starting structures, and gives none of the values. r²SCAN relaxed them with quicker settings: a 2×2×2 k-mesh, a smearing of 0.2 eV, coarser grids, larger cores for a host's late metals, and plane waves that fade out around 390 eV. r²SCAN's energies are single points at those structures, on a 5×5×5 mesh (interpolated from a coarser one) with that cutoff at 390 eV and a search for lower electronic and magnetic states, and are extrapolated from a smearing of 0.1 eV to none. PBEsol, RPBE and optB86b-vdW gave single points on the coarse mesh, with spin only where r²SCAN has moments and with those structures stretched to each one's own lattice, and take r²SCAN's correction for the mesh.", "definitions": "A solution energy is that of putting one guest atom in the crystal, and is positive where that costs energy. The guest comes from body-centred tetragonal In. A removed host atom goes to a reservoir at either of two limits. Each is where the host meets that pure element (hexagonal close-packed Sc; face-centred cubic Al) or, if that comes first, where the other element's vacancies cost nothing. Each method has its own limits, which are named as in r²SCAN. These are outer bounds, which ignore antisites, the host's other compounds and any that the guest would form. A relaxation volume is by how much the defect would swell a free crystal, from the cell's pressure. The strain energy is roughly what that swelling would take off the solution energy, and hasn't been taken off. A route's highest saddle includes the making of any vacancy, and so is its activation energy in equilibrium, along its easiest direction. Routes and sites that aren't listed aren't compared, and may be lower.", "known_errors": "These solution energies haven't been checked against measurements. In compounds, activation energies were on average 51% off the measured ones, and 9 of 10 were too high. That misses our mark for the values. In tests, a final mesh 1.6 times as dense moved 9 solution energies by 0.03 eV on average (0.9% of their size, and 0.06 eV at most). Cells of twice the size moved 15 solution energies by 0.05 eV on average (1.4% of their size, and 0.19 eV at most). VASP in our DFT code's place moved 9 solution energies by 0.01 eV on average (0.3% of their size, and 0.03 eV at most).", "doubts": ["Some of these results are doubtful; see the notes after them."], "host": {"name": "ScAl", "structure": "CsCl type", "space_group": "Pm-3m (221)", "r²SCAN lattice constants, Å": [3.371, 3.371, 3.371], "r²SCAN bulk modulus, GPa": 81, "supercell": "108 sites, at least 14.3 Å from their images", "formation energy, eV per atom": {"r²SCAN": -0.49, "PBEsol": -0.47, "RPBE": -0.43, "optB86b-vdW": -0.48}, "r²SCAN mean Bader charges, e": {"Sc": 1.28, "Al": -1.28}, "r²SCAN chemical potentials, in eV from the pure elements'": {"Sc-rich": {"Sc": 0.0, "Al": -0.98}, "Al-rich": {"Sc": -0.98, "Al": 0.0}}}, "sites": {"on the Sc site": {"solution energy, eV": {"against pure Sc": {"r²SCAN": 1.34, "PBEsol": 1.26, "RPBE": 1.3, "optB86b-vdW": 1.33}, "Sc-rich": {"r²SCAN": 1.34, "PBEsol": 1.26, "RPBE": 1.3, "optB86b-vdW": 1.33}, "Al-rich": {"r²SCAN": 0.36, "PBEsol": 0.32, "RPBE": 0.44, "optB86b-vdW": 0.37}}, "agreement": "r²SCAN, PBEsol, RPBE and optB86b-vdW put its value against pure Sc from 1.26 to 1.34 eV, a spread of 6% of r²SCAN's value.", "in r²SCAN": {"guest's nearest atoms' distances, Å": {"Al": [3.01, 3.01, 3.01, 3.01, 3.01, 3.01, 3.01, 3.01], "Sc": [3.24, 3.24, 3.24, 3.24, 3.24, 3.24]}, "guest's Bader charge, e": -0.56, "guest's Bader volume, Å³": 24.5, "guest's moment, μB": 0.0, "relaxation volume, Å³": 2.1, "those distances in the perfect crystal, Å": {"Al": [2.92, 2.92, 2.92, 2.92, 2.92, 2.92, 2.92, 2.92], "Sc": [3.37, 3.37, 3.37, 3.37, 3.37, 3.37]}, "guest's distance from the site, Å": 0.0, "largest move of a host atom, Å": 0.13, "strain energy of the fixed cell, eV": 0.0, "atoms around the guest (x y z from it, Å)": "Al 1.74 -1.74 1.74; Al 1.74 1.74 -1.74; Al -1.74 1.74 1.74; Al -1.74 -1.74 -1.74; Al 1.74 -1.74 -1.74; Al 1.74 1.74 1.74; Al -1.74 -1.74 1.74; Al -1.74 1.74 -1.74; Sc 0.00 0.00 3.24; Sc 0.00 0.00 -3.24; Sc 3.24 0.00 0.00; Sc 0.00 -3.24 0.00; Sc 0.00 3.24 0.00; Sc -3.24 0.00 0.00"}}, "on the Al site": {"solution energy, eV": {"against pure Al": {"r²SCAN": 0.11, "PBEsol": 0.12, "RPBE": 0.28, "optB86b-vdW": 0.21}, "Sc-rich": {"r²SCAN": -0.88, "PBEsol": -0.81, "RPBE": -0.58, "optB86b-vdW": -0.74}, "Al-rich": {"r²SCAN": 0.11, "PBEsol": 0.12, "RPBE": 0.28, "optB86b-vdW": 0.21}}, "agreement": "r²SCAN, PBEsol, RPBE and optB86b-vdW put its value against pure Al from 0.11 to 0.28 eV, a spread of 155% of r²SCAN's value.", "in r²SCAN": {"guest's nearest atoms' distances, Å": {"Sc": [2.96, 2.96, 2.96, 2.96, 2.96, 2.96, 2.97, 2.97], "Al": [3.37, 3.37, 3.38, 3.38, 3.38, 3.38]}, "guest's Bader charge, e": -1.36, "guest's Bader volume, Å³": 28.5, "guest's moment, μB": 0.0, "relaxation volume, Å³": 6.8, "those distances in the perfect crystal, Å": {"Sc": [2.92, 2.92, 2.92, 2.92, 2.92, 2.92, 2.92, 2.92], "Al": [3.37, 3.37, 3.37, 3.37, 3.37, 3.37]}, "guest's distance from the site, Å": 0.0, "largest move of a host atom, Å": 0.05, "strain energy of the fixed cell, eV": 0.01, "atoms around the guest (x y z from it, Å)": "Sc 1.71 -1.71 1.71; Sc -1.71 -1.71 1.71; Sc 1.71 1.71 -1.71; Sc 1.72 -1.71 -1.71; Sc 1.71 1.72 1.71; Sc -1.71 -1.71 -1.71; Sc -1.71 1.71 1.71; Sc -1.71 1.72 -1.71; Al 0.00 -3.37 0.00; Al 0.00 0.00 3.37; Al -3.38 0.00 0.00; Al 0.00 3.38 0.00; Al 3.38 0.01 0.00; Al 0.00 0.00 -3.38"}}}, "compared": {"Sc-rich": {"lowest of these sites": {"r²SCAN": "Al site", "PBEsol": "Al site", "RPBE": "Al site", "optB86b-vdW": "Al site"}, "each route's highest saddle over the guest on its lowest site, eV": {"by Sc vacancies": {"r²SCAN": 4.81, "PBEsol": 4.77, "RPBE": 4.07, "optB86b-vdW": 4.52}, "by Al vacancies": {"r²SCAN": 3.12, "PBEsol": 3.1, "RPBE": 2.72, "optB86b-vdW": 2.91}}, "lowest of these routes": {"r²SCAN": "by Al vacancies", "PBEsol": "by Al vacancies", "RPBE": "by Al vacancies", "optB86b-vdW": "by Al vacancies"}}, "Al-rich": {"lowest of these sites": {"r²SCAN": "Al site", "PBEsol": "Al site", "RPBE": "Al site", "optB86b-vdW": "Al site"}, "each route's highest saddle over the guest on its lowest site, eV": {"by Sc vacancies": {"r²SCAN": 1.85, "PBEsol": 1.97, "RPBE": 1.47, "optB86b-vdW": 1.66}, "by Al vacancies": {"r²SCAN": 4.11, "PBEsol": 4.04, "RPBE": 3.58, "optB86b-vdW": 3.86}}, "lowest of these routes": {"r²SCAN": "by Sc vacancies", "PBEsol": "by Sc vacancies", "RPBE": "by Sc vacancies", "optB86b-vdW": "by Sc vacancies"}}}, "notes_on_the_results": {"doubts": ["The route by Sc vacancies has doubts, which its own record lists.", "The route by Al vacancies has doubts, which its own record lists."]}, "run_times": ["r²SCAN relaxation of the perfect supercell, in our DFT code (108 atoms): 83 s on 16 vCPUs (AMD EPYC).", "r²SCAN single points at the full cutoff, on the fine mesh with a search for lower electronic states, and on the coarse mesh, in our DFT code, 3 runs (108 atoms): 26 to 29 s each on one H100.", "single points in PBEsol, RPBE, optB86b-vdW, in our DFT code, 3 runs (108 atoms): 13 to 21 s each on one H100.", "relaxations of a reference crystal or molecule in each functional, in our DFT code, 8 runs (1 to 2 atoms): 5 to 25 s each on 8 vCPUs (AMD EPYC, Intel Xeon).", "a search for single sites' forms with the learned potential PET-OMat-S 1.0, which only proposes structures, 2 runs (108 atoms): 48 to 50 s each on 4 vCPUs (AMD EPYC).", "r²SCAN relaxations of one site, in our DFT code, 2 runs (108 atoms): 61 to 85 s each on 8 vCPUs (AMD EPYC 9755)."]}